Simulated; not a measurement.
{"formula": "POBr3", "space_group": "Pnma", "property": "band gap", "method": {"name": "HSE06, without phonons or spin–orbit coupling, but for the values that name the coupling", "program": "dft", "known_error": "In our tests on crystals of molecules or rare-gas atoms, HSE06's gap was 2 to 4.6 eV narrower than our G₀W₀'s and 3.8 narrower than one measured band gap, though 0.3 above one edge of absorption."}, "notes": ["HSE06's band edges were sought on its k-mesh, at points where the ground state's bands lie at or near their edges, and where its own levels pointed to a narrower gap. So a place that symmetry doesn't fix is usually taken from those bands, and is only rough.", "Coordinates of k are in the reciprocal axes of the conventional cell."], "structure": {"cell": {"a": 9.136, "b": 9.71, "c": 6.142}, "sites": [["P", "4c", 0.1954, 0.25, 0.1317], ["O", "4c", 0.3406, 0.25, 0.0292], ["Br", "4c", 0.0185, 0.25, 0.8949], ["Br", "8d", 0.1573, 0.0716, 0.3389]], "relaxed_in": "r²SCAN+rVV10", "starting_structure": "a calculated one from the Materials Project"}, "values": {"band_gap_eV": 4.39, "gap_type": "indirect", "valence_top_at": "near k = (0, 0, 0.26)", "conduction_bottom_at": "Γ", "least_direct_gap_eV": 4.44, "least_direct_gap_at": "near k = (0, 0, 0.33)", "band_gap_with_spin_orbit_eV": 4.35}, "ground_state": {"method": "r²SCAN+rVV10", "program": "dft", "energy_above_hull_meV_per_atom": 3, "band_gap_eV": 3.51, "magnetic_order": "none"}, "notes_on_the_results": {"notes": ["At their nearest, the two edges' k-points lie 0.27 Å⁻¹ apart.", "The gap with spin–orbit coupling is HSE06's, less the 0.04 eV that the coupling takes from the gap in r²SCAN on this structure.", "The remaining notes are on the crystal's structure and ground state.", "The crystal's relaxation began in space group Pna2_1 with 20 atoms in the primitive cell, and ended within 0.03 Å of the higher symmetry of space group Pnma."]}, "run_times": {"this_property": ["HSE06 single point with band energies (20 atoms, 12 k-points, bands at 8 k-points): 20 s on 16 vCPUs (Intel Xeon).", "r²SCAN single point, 2 runs (20 atoms): 17 s (72 k-points) and 19 s (16 k-points) on 4 vCPUs (Intel Xeon).", "r²SCAN single point with band energies, 2 runs (20 atoms, 16 k-points): 12 s (bands at 19 k-points) and 21 s (bands at 58 k-points) on 16 vCPUs (Intel Xeon).", "r²SCAN+SOC single point with band energies (20 atoms, 16 k-points, with a search for the band edges over many further k-points): 19 s on 16 vCPUs (Intel Xeon).", "Together these used 22 vCPU-minutes.", "Of these, the runs added for a study of the band edges with spin–orbit coupling (methods run: r²SCAN, r²SCAN+SOC) used 16 vCPU-minutes.", "A calculation may also rest on runs that weren't added for it."]}}